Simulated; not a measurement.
{"material": "amorphous SiO₂/largely crystalline HfO₂ with an oxide layer of 75% Lu and 25% Nb", "family": "dipole layers between amorphous silica and largely crystalline hafnia", "design": {"dopant": "Lu", "codopant": "Nb", "share": 25}, "added_cations_1e14_per_cm2": {"Lu": 5.44, "Nb": 1.81}, "method": "Learned potentials made this structure. NEP89 quenched the two films, and PET-MAD relaxed them, and then, with every mass set to 25 u, melted the middle of the stack at 5000 K, held it at 3200 K for 4.5 ps, cooled it to 1400 K in 9 ps and then to 100 K, and relaxed it. r²SCAN at 500 eV (PAW, Γ point, dipole correction) then relaxed it for up to 12 steps, towards 0.12 eV/Å. Atoms tagged 0 stayed where the potentials put them, and those tagged 2 moved as one body. The undoped stacks' and crystalline oxides' values were calculated beforehand in the DFT code, with the same PAW files. A threshold shift is the vacuum step of a blank, which is the same stack with a layer of HfO₂, less this stack's.", "check_against_measurements": "This method missed its check: for six elements, differences between mean shifts were 0.32 V off, where 0.25 was allowed and predicting no change gives 0.44. That supports a large change's direction, and not its size. The other quantities are unchecked. No measured shift was compared for Lu. No measured shift was compared for Nb.", "limits": "There is no silicon channel, gate metal or fixed charge, and the layer was put at the interface by hand. The potentials have no explicit long-range electrostatics. PET-MAD's energies favour large dipoles more than r²SCAN's do, so it probably exaggerates differences between layers. The slab's free faces can set its gap. The melt's height is fixed by an assumed volume for each oxide, which the added thickness mostly repeats.", "note": "This is one small glass. Its step scatters from glass to glass by 0.6 to 1.2 V, depending on the layer, so only the mean of many is a prediction. A state's shares are as the DFT code divides it among the atoms, and another division would give other shares.", "zero_of_the_shifts": "The blank only adds HfO₂ to HfO₂, which should shift nothing, yet its vacuum step lies 0.26 ± 0.05 V from that of the stack with no layer, for an unknown cause. So the zero of these shifts is unsure by about that much, and those from the blank were mostly more negative than the measured ones. This layer's mean shift is negative from the blank and positive from the stack with no layer, so the calculation doesn't show which way it moves a threshold.", "threshold_shift_of_all_cells_V": {"mean": -0.088, "standard_error": 0.078, "cells": 126, "mean_from_the_stack_with_no_layer": 0.186}, "r2SCAN": {"vacuum_step_hafnia_less_silica_eV": -1.365, "slab_gap_eV": 3.399, "highest_filled_state_shares": {"Si": 0.0, "O": 0.94, "Hf": 0.06, "Lu": 0.0, "Nb": 0.0}, "lowest_empty_state_shares": {"Si": 0.0, "O": 0.31, "Hf": 0.04, "Lu": 0.02, "Nb": 0.63}, "threshold_shift_V": 0.205, "largest_force_left_eV_per_angstrom": 0.077, "dopants": {"Lu": {"effective_coordination_number": 5.1, "oxygen_bond_angstrom": 2.206, "share_of_its_oxygens_on_Si": 0.38, "share_of_its_oxygens_on_Hf": 0.5}, "Nb": {"effective_coordination_number": 4.51, "oxygen_bond_angstrom": 1.912, "share_of_its_oxygens_on_Si": 0.0, "share_of_its_oxygens_on_Hf": 0.44}}, "Si_O_Si_bridges": 41, "oxygens_on_one_Si": 14, "O_O_bonds": 0}, "structure_from_the_learned_potentials": {"cell_angstrom": [10.5, 10.5, 30.0], "elements": "Si Si O O Si O Si O Si Si O O O O O O Si O O Si O O Si O O O O O Si O O O O Si O O Si Si O O Si O Si Si O O Si Si O O O O O O Si O O O O O O O Si O O Si O Si Si O O Si O O O O O O Hf O Hf O O O Hf O O O O O O O Hf O O Hf O O O Hf O Hf Hf Hf Hf O Hf O Hf Hf O Hf O O O O O Hf O O Hf Hf O O Hf Hf O O O O O O O O O Hf Hf O O O Hf O Hf Hf O O O Lu O O O Lu O O Lu Lu Nb O O Lu Lu O O Nb O O", "tags": "0101000011100001110111100100111111100110000111000101011000111001111011102221111221112111112212221111212212212112212121122121211112111222112111121111111111111111111111", "positions_angstrom": [[4.026, 0.804, 6.379], [7.373, 5.215, 15.53], [7.85, 9.579, 5.533], [7.829, 6.653, 9.889], [6.425, 9.243, 6.291], [7.815, 1.216, 8.747], [9.622, 6.257, 6.209], [5.628, 2.714, 9.027], [4.983, 7.884, 11.062], [2.496, 2.677, 10.728], [1.152, 5.871, 11.814], [0.784, 2.546, 5.688], [5.471, 4.987, 5.74], [0.204, 5.222, 5.508], [9.85, 6.064, 7.827], [5.375, 7.644, 9.506], [6.952, 2.121, 9.832], [1.953, 10.138, 9.951], [6.724, 6.075, 7.801], [6.371, 6.366, 9.287], [10.11, 4.851, 10.061], [3.423, 3.971, 10.355], [10.07, 5.701, 11.48], [9.876, 7.841, 5.862], [8.093, 5.905, 5.699], [4.496, 9.334, 11.541], [2.8, 4.302, 5.628], [1.184, 4.244, 7.701], [1.841, 5.273, 14.969], [6.255, 1.261, 11.068], [1.618, 6.328, 9.354], [2.066, 2.105, 9.279], [9.479, 4.774, 12.645], [4.677, 4.02, 9.326], [5.661, 5.116, 9.991], [3.598, 0.368, 7.913], [8.024, 10.09, 8.657], [2.037, 6.857, 10.873], [2.814, 4.181, 14.324], [4.524, 2.376, 6.223], [1.084, 0.961, 5.992], [5.212, 10.276, 5.907], [9.383, 9.387, 6.103], [7.96, 7.854, 10.946], [9.268, 7.196, 11.788], [3.61, 1.603, 11.243], [1.238, 4.073, 6.089], [2.177, 0.593, 8.702], [4.113, 4.438, 7.88], [4.776, 0.706, 13.296], [6.049, 7.687, 5.892], [3.633, 6.933, 11.254], [2.629, 0.649, 5.511], [8.176, 9.279, 10.131], [5.027, 1.73, 12.004], [6.734, 9.429, 7.893], [9.28, 9.691, 7.708], [1.032, 0.646, 7.579], [8.048, 3.043, 10.501], [1.244, 2.833, 11.704], [1.323, 8.251, 11.301], [10.432, 10.447, 5.41], [4.257, 4.004, 6.323], [8.075, 3.856, 14.994], [5.123, 3.102, 12.822], [1.386, 9.856, 11.452], [0.156, 0.226, 11.995], [0.467, 5.274, 8.721], [3.994, 9.789, 13.021], [6.514, 7.788, 11.774], [4.246, 8.754, 14.197], [6.55, 6.152, 6.206], [5.616, 9.63, 23.778], [8.082, 8.211, 22.435], [3.066, 9.754, 23.891], [9.857, 10.135, 18.191], [4.519, 7.578, 16.578], [0.347, 0.923, 21.868], [4.213, 2.702, 14.609], [0.089, 9.781, 23.934], [9.918, 1.207, 23.581], [8.094, 1.551, 16.769], [0.394, 8.065, 21.968], [8.838, 1.642, 13.503], [9.685, 4.544, 23.448], [4.213, 9.332, 19.301], [6.95, 9.221, 17.736], [4.237, 6.745, 19.212], [5.635, 4.406, 18.685], [0.404, 4.722, 21.773], [3.177, 6.411, 23.819], [8.106, 4.359, 22.264], [0.458, 0.972, 19.682], [0.681, 2.87, 23.728], [8.551, 6.237, 23.909], [6.837, 9.815, 22.208], [9.605, 5.597, 19.294], [6.486, 6.763, 17.78], [5.45, 4.92, 21.752], [4.424, 5.71, 17.361], [5.646, 1.155, 21.972], [7.764, 5.465, 18.693], [4.321, 8.093, 23.329], [2.011, 2.866, 22.202], [2.537, 8.192, 19.351], [2.834, 8.12, 21.915], [1.722, 9.817, 22.285], [9.659, 7.824, 15.988], [4.373, 0.907, 23.582], [9.473, 3.485, 16.516], [5.884, 4.816, 16.039], [9.743, 7.886, 23.486], [0.491, 6.296, 23.79], [5.482, 8.232, 21.606], [2.911, 4.658, 21.974], [1.576, 9.794, 20.203], [5.898, 1.597, 24.59], [4.221, 4.535, 20.112], [7.024, 9.846, 14.617], [8.768, 2.816, 24.29], [7.047, 6.185, 22.392], [0.815, 4.712, 19.582], [8.156, 0.727, 22.86], [9.028, 1.369, 19.807], [4.44, 4.794, 23.483], [2.06, 2.586, 16.955], [0.342, 2.175, 15.827], [0.474, 3.668, 17.854], [0.311, 4.766, 15.323], [3.597, 2.871, 23.652], [1.634, 8.35, 17.586], [1.735, 6.467, 20.139], [2.82, 4.564, 18.627], [5.669, 6.623, 23.766], [2.851, 1.002, 22.061], [1.804, 6.321, 22.221], [7.846, 0.378, 18.582], [5.998, 1.426, 18.542], [6.129, 4.15, 24.27], [1.154, 2.797, 20.306], [5.929, 8.106, 19.357], [8.543, 5.527, 16.681], [6.193, 2.844, 17.193], [6.958, 2.664, 23.35], [6.803, 9.944, 20.166], [9.528, 10.441, 15.366], [7.944, 3.556, 18.031], [6.427, 8.2, 15.901], [7.087, 6.595, 20.307], [2.692, 5.808, 16.268], [4.106, 3.152, 16.699], [0.781, 0.807, 14.16], [1.41, 9.648, 15.347], [2.4, 10.124, 12.773], [4.643, 0.826, 20.054], [2.748, 7.994, 15.518], [7.818, 0.932, 14.893], [7.415, 6.571, 14.66], [6.06, 1.939, 15.341], [9.712, 6.377, 14.382], [9.598, 2.724, 11.82], [2.693, 1.571, 15.114], [1.913, 1.177, 18.21], [0.016, 9.282, 16.596], [1.438, 6.721, 14.301], [3.876, 2.705, 20.432]]}, "structure_after_r2SCAN": {"cell_angstrom": [10.5, 10.5, 30.0], "elements": "Si Si O O Si O Si O Si Si O O O O O O Si O O Si O O Si O O O O O Si O O O O Si O O Si Si O O Si O Si Si O O Si Si O O O O O O Si O O O O O O O Si O O Si O Si Si O O Si O O O O O O Hf O Hf O O O Hf O O O O O O O Hf O O Hf O O O Hf O Hf Hf Hf Hf O Hf O Hf Hf O Hf O O O O O Hf O O Hf Hf O O Hf Hf O O O O O O O O O Hf Hf O O O Hf O Hf Hf O O O Lu O O O Lu O O Lu Lu Nb O O Lu Lu O O Nb O O", "tags": "0101000011100001110111100100111111100110000111000101011000111001111011102221111221112111112212221111212212212112212121122121211112111222112111121111111111111111111111", "positions_angstrom": [[4.026, 0.804, 6.379], [7.637, 4.721, 15.53], [7.85, 9.579, 5.533], [7.82, 6.662, 9.843], [6.425, 9.243, 6.291], [7.815, 1.216, 8.747], [9.622, 6.257, 6.209], [5.628, 2.714, 9.027], [4.965, 7.839, 11.024], [2.512, 2.686, 10.764], [1.109, 5.872, 11.858], [0.784, 2.546, 5.688], [5.471, 4.987, 5.74], [0.204, 5.222, 5.508], [9.85, 6.064, 7.827], [5.333, 7.603, 9.468], [6.947, 2.096, 9.843], [1.955, 10.1, 9.919], [6.724, 6.075, 7.801], [6.359, 6.352, 9.277], [10.097, 4.835, 10.044], [3.44, 3.969, 10.369], [10.038, 5.626, 11.482], [9.876, 7.841, 5.862], [8.093, 5.905, 5.699], [4.482, 9.313, 11.428], [2.8, 4.302, 5.628], [1.184, 4.244, 7.701], [2.082, 4.941, 15.201], [6.216, 1.187, 11.015], [1.612, 6.306, 9.378], [2.105, 2.083, 9.318], [9.54, 4.654, 12.67], [4.681, 4.016, 9.326], [5.677, 5.097, 9.998], [3.598, 0.368, 7.913], [8.024, 10.09, 8.657], [2.009, 6.832, 10.897], [2.973, 3.765, 14.595], [4.524, 2.376, 6.223], [1.084, 0.961, 5.992], [5.212, 10.276, 5.907], [9.383, 9.387, 6.103], [7.959, 7.825, 10.93], [9.237, 7.111, 11.756], [3.611, 1.644, 11.37], [1.238, 4.073, 6.089], [2.177, 0.593, 8.702], [4.113, 4.438, 7.88], [4.849, 0.54, 13.281], [6.049, 7.687, 5.892], [3.607, 6.904, 11.256], [2.629, 0.649, 5.511], [8.181, 9.271, 10.135], [5.075, 1.656, 12.042], [6.734, 9.429, 7.893], [9.28, 9.691, 7.708], [1.032, 0.646, 7.579], [8.062, 2.94, 10.599], [1.236, 2.862, 11.691], [1.296, 8.235, 11.302], [10.432, 10.447, 5.41], [4.257, 4.004, 6.323], [8.364, 3.356, 15.07], [5.297, 2.929, 12.984], [1.403, 9.834, 11.417], [0.212, 0.24, 11.992], [0.467, 5.274, 8.721], [4.015, 9.662, 12.944], [6.493, 7.748, 11.732], [4.203, 8.538, 14.02], [6.55, 6.152, 6.206], [5.913, 9.177, 23.87], [8.379, 7.758, 22.527], [3.363, 9.301, 23.983], [10.15, 9.772, 18.208], [4.984, 7.141, 16.397], [0.652, 0.476, 21.967], [4.44, 2.308, 14.739], [0.386, 9.328, 24.026], [10.215, 0.754, 23.673], [8.32, 1.144, 16.875], [0.685, 7.602, 22.062], [8.809, 1.257, 13.5], [9.982, 4.092, 23.54], [4.477, 8.884, 19.369], [7.35, 8.753, 17.935], [4.49, 6.337, 19.223], [5.894, 4.003, 18.739], [0.69, 4.28, 21.857], [3.474, 5.958, 23.911], [8.403, 3.906, 22.356], [0.751, 0.539, 19.761], [0.978, 2.417, 23.82], [8.848, 5.784, 24.001], [7.134, 9.362, 22.3], [9.911, 5.19, 19.302], [6.749, 6.341, 17.913], [5.739, 4.465, 21.832], [4.784, 5.376, 17.379], [5.942, 0.702, 22.064], [8.045, 5.035, 18.788], [4.618, 7.64, 23.421], [2.308, 2.413, 22.294], [2.78, 7.759, 19.392], [3.13, 7.667, 22.007], [2.019, 9.364, 22.377], [9.645, 7.525, 16.035], [4.67, 0.454, 23.674], [9.726, 3.085, 16.656], [6.155, 4.36, 16.082], [10.04, 7.433, 23.578], [0.788, 5.844, 23.882], [5.77, 7.783, 21.694], [3.208, 4.206, 22.066], [1.846, 9.345, 20.287], [6.195, 1.144, 24.682], [4.485, 4.1, 20.166], [7.23, 9.418, 14.776], [9.065, 2.364, 24.382], [7.344, 5.732, 22.483], [1.094, 4.258, 19.678], [8.453, 0.274, 22.952], [9.315, 0.888, 19.945], [4.737, 4.341, 23.575], [2.33, 2.181, 17.056], [0.586, 1.861, 15.86], [0.699, 3.135, 18.011], [0.537, 4.486, 15.562], [3.894, 2.418, 23.744], [1.873, 7.973, 17.627], [2.023, 6.037, 20.22], [3.028, 4.07, 18.752], [5.966, 6.17, 23.858], [3.148, 0.549, 22.152], [2.101, 5.868, 22.313], [8.118, -0.016, 18.679], [6.257, 0.988, 18.638], [6.426, 3.697, 24.362], [1.445, 2.338, 20.417], [6.215, 7.686, 19.485], [8.724, 5.094, 16.749], [6.443, 2.416, 17.306], [7.255, 2.211, 23.442], [7.047, 9.54, 20.275], [9.763, 10.111, 15.419], [8.205, 3.119, 18.181], [7.046, 7.704, 16.071], [7.388, 6.164, 20.413], [2.969, 5.508, 16.456], [4.368, 2.721, 16.827], [0.983, 0.485, 14.259], [1.597, 9.24, 15.366], [2.438, 10.075, 12.725], [4.927, 0.365, 20.154], [3.084, 7.678, 15.56], [7.995, 0.539, 14.974], [7.711, 6.062, 14.655], [6.268, 1.524, 15.446], [9.987, 5.997, 14.442], [9.631, 2.507, 11.903], [2.927, 1.154, 15.239], [2.19, 0.734, 18.271], [0.222, 8.885, 16.627], [1.721, 6.355, 14.456], [4.19, 2.272, 20.526]]}, "run_times": ["melt and quench of 2 cells with the learned potential PET-MAD, 64 runs (166 atoms): 3,004 to 6,030 s each on 4 vCPUs (AMD EPYC).", "r²SCAN relaxation, 127 runs (166 atoms): 113 to 1,209 s each on 16 vCPUs (AMD EPYC, Intel Xeon).", "HSE06 single point, 4 runs (166 atoms): 428 to 587 s each on 16 vCPUs (AMD EPYC)."]}